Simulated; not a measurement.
{"formula": "Te", "space_group": "P3_121", "property": "a dopant's or impurity's charge states, levels and formation energy", "of": {"defect": "interstitial B"}, "series": ["Guests between the atoms in Te (P3_121)", "B between the atoms in different crystals"], "results": {"r²SCAN+rVV10": {"method": {"name": "r²SCAN+rVV10 supercell at one k-point, searched from several starting structures in PBEsol, corrected for its size, and set against HSE06's band edges, with the energies of the states that are stable or nearly so from a larger supercell of 117 atoms at four k-points", "program": "VASP 6.6.1 for the supercells and the alignment of the band edges, and our DFT code for the host's permittivities, gap in HSE06 and competing phases, with our own scripts for the search, the relaxations and the size correction", "known_error": "As it's run here, against 10 measured levels of interstitials (all in Si or Ge), this method was 0.08 eV off on average, or 7% of the gap (18% at worst), where guessing mid-gap is 27% off. Any that it didn't find in the gap (2) count as at its edge. That passed our mark. For impurities of all sorts it missed our pass mark in Ge, since it lacked over a fifth of the levels and it often mistook the change from one guest to another: 29 levels were 24% of the gap off on average, and mostly too high. The tests of the method as it's run here weren't blind: the calculation, and our rules for which values count, were refined after results on those cases had been seen, though nothing was fitted to them. Formation energies were checked only for 8 interstitial 3d metals in Si, and were 0.43 eV (16%) from measured ones on average, and mostly too low.", "formation_energies": "They are VASP's, all shifted by under 0.01 eV, which is our DFT code's difference from it on single points at a charge of +1, each with its own elements. That is because VASP's PAW files here are lighter."}, "values": {"host_band_gap_in_HSE06_eV": 0.61, "stable_charges": [1, 0, -1], "further_charges_may_be_stable": true, "transition_levels": [{"charges": "+1/0", "above_valence_band_eV": 0.34, "below_conduction_band_eV": 0.27}, {"charges": "0/-1", "above_valence_band_eV": 0.47, "below_conduction_band_eV": 0.14}], "formation_energy_with_fermi_level_at_valence_band_top_eV": {"+1": 2.08, "0": 2.42, "-1": 2.9, "-2": 3.81, "-3": 4.35}, "formation_energy_with_fermi_level_in_mid_gap_eV": 2.39, "growth_for_these_energies": {"favours_the_defect": "most", "chemical_potentials_from_elements_at_0_K_eV": {"B": 0.0}, "in_equilibrium_with": ["elemental B"]}, "unpaired_electrons": {"+1": 0, "0": 1, "-1": 0}, "capture_of_a_carrier": {"check_of_the_relaxation_energy": {"method": "r²SCAN+rVV10 in VASP, on its own structures, corrected for each cell's size", "in_the_first_supercell_at_one_k_point_eV": 0.09, "in_117_atoms_with_four_k_points_eV": 0.07}, "charge_before": 0, "captures": "hole", "zero_phonon_line_eV": 0.34, "relaxation_energy_eV": 0.09, "mean_phonon_energy_meV": null, "huang_rhys_factor": null, "classical_barrier_to_nonradiative_capture_eV": null, "emission_peak_if_radiative_eV": 0.25, "emission_width_at_300_K_eV": 0.16}}, "bader_charges": {"method": "Bader's partition of r²SCAN+rVV10's density in our DFT code, on VASP's structures and spins, in units of e. They are usually much smaller than formal charges.", "by_the_cell's_charge": {"+3": {"guest": -0.02, "nearest_neighbours": [{"element": "Te", "count": 4, "mean_charge": 0.06, "in_the_perfect_crystal": -0.01}]}, "+1": {"guest": -0.06, "nearest_neighbours": [{"element": "Te", "count": 4, "mean_charge": 0.03, "in_the_perfect_crystal": -0.01}]}, "0": {"guest": -0.06, "nearest_neighbours": [{"element": "Te", "count": 4, "mean_charge": 0.0, "in_the_perfect_crystal": -0.01}]}, "−1": {"guest": -0.07, "nearest_neighbours": [{"element": "Te", "count": 4, "mean_charge": -0.02, "in_the_perfect_crystal": -0.01}]}}}, "second_code": {"method": "Our DFT code repeated the stable states in r²SCAN+rVV10 as single points on VASP's structures and spins, with its own PAW files and its own energies of the elements. It then searched each for a lower electronic state, with the spin free and the atoms held. The structures, the band edges, any change in a larger supercell and any hydrogen-like estimate are taken from the first calculation, so those aren't checked.", "levels_above_valence_band": {"(+1/0)": {"VASP_eV": 0.34, "dft_eV": 0.35, "difference_as_percent_of_the_gap": 1.5}, "(0/−1)": {"VASP_eV": 0.47, "dft_eV": 0.49, "difference_as_percent_of_the_gap": 2.8}}, "formation_energy_from_the_elements_in_mid_gap": {"VASP_eV": 2.39, "dft_eV": 2.39, "difference_as_percent": 0.0}, "search_by_charge": {"+3": "It found no state more than 0.05 eV lower.", "+1": "It found no state more than 0.05 eV lower.", "0": "It found no state more than 0.05 eV lower.", "−1": "It found no state more than 0.05 eV lower."}}}, "HSE06": {"method": {"name": "HSE06 supercell at one k-point, with the atoms relaxed from where r²SCAN+rVV10 left them after a search in PBEsol, and corrected for its size, with r²SCAN+rVV10's changes of energy in a larger supercell of 117 atoms at four k-points", "program": "Our DFT code, after the semilocal runs in VASP 6.6.1, with our own scripts for the search, the relaxations and the size correction", "known_error": "As it's run here, against 9 measured levels of interstitials (all in Si or Ge), this method was 0.13 eV off on average, or 12% of the gap (28% at worst), where guessing mid-gap is 26% off. Any that it didn't find in the gap (2) count as at its edge. That missed our pass mark, since it lacked over a fifth of the levels. It gave no value for 1 more. For impurities of all sorts it missed our pass mark in Ge, since it lacked over a fifth of the levels and it often mistook the change from one guest to another: 30 levels were 24% of the gap off on average, and mostly too high. The tests of the method as it's run here weren't blind: the calculation, and our rules for which values count, were refined after results on those cases had been seen, though nothing was fitted to them."}, "values": {"host_band_gap_eV": 0.61, "stable_charges": null, "transition_levels": [{"charges": "+3/+1", "above_valence_band_eV": null, "below_conduction_band_eV": null}, {"charges": "+1/0", "above_valence_band_eV": 0.28, "below_conduction_band_eV": 0.33}, {"charges": "0/-1", "above_valence_band_eV": 0.43, "below_conduction_band_eV": 0.18}], "capture_of_a_carrier": {"check_of_the_relaxation_energy": {"method": "r²SCAN+rVV10 in VASP, on its own structures, corrected for each cell's size", "in_the_first_supercell_at_one_k_point_eV": 0.09, "in_117_atoms_with_four_k_points_eV": 0.09}, "charge_before": 1, "captures": "electron", "zero_phonon_line_eV": 0.33, "relaxation_energy_eV": 0.13, "mean_phonon_energy_meV": 25, "huang_rhys_factor": null, "classical_barrier_to_nonradiative_capture_eV": 0.08, "emission_peak_if_radiative_eV": 0.2, "emission_width_at_300_K_eV": 0.2}}}, "DD-RSH-CAM": {"method": {"name": "DD-RSH-CAM supercell at one k-point, with the atoms relaxed from where r²SCAN+rVV10 left them after a search in PBEsol, and corrected for its size, with r²SCAN+rVV10's changes of energy in a larger supercell of 117 atoms at four k-points", "program": "Our DFT code, after the semilocal runs in VASP 6.6.1, with our own scripts for the search, the relaxations and the size correction", "known_error": "As it's run here, against 9 measured levels of interstitials (all in Si or Ge), this method was 0.23 eV off on average, or 20% of the gap (54% at worst), and mostly too high, where guessing mid-gap is 26% off. Any that it didn't find in the gap (2) count as at its edge. That missed our pass mark, since it lacked over a fifth of the levels. It gave no value for 1 more. For impurities of all sorts it missed our pass mark in Ge, since it lacked over a fifth of the levels and it often mistook the change from one guest to another: 30 levels were 23% of the gap off on average, and mostly too high. The tests of the method as it's run here weren't blind: the calculation, and our rules for which values count, were refined after results on those cases had been seen, though nothing was fitted to them."}, "values": {"host_band_gap_eV": 0.41, "stable_charges": null, "transition_levels": [{"charges": "+3/+1", "above_valence_band_eV": null, "below_conduction_band_eV": null}, {"charges": "+1/0", "above_valence_band_eV": 0.2, "below_conduction_band_eV": 0.22}, {"charges": "0/-1", "above_valence_band_eV": 0.34, "below_conduction_band_eV": 0.07}], "capture_of_a_carrier": {"check_of_the_relaxation_energy": {"method": "r²SCAN+rVV10 in VASP, on its own structures, corrected for each cell's size", "in_the_first_supercell_at_one_k_point_eV": 0.09, "in_117_atoms_with_four_k_points_eV": 0.09}, "charge_before": 1, "captures": "electron", "zero_phonon_line_eV": 0.22, "relaxation_energy_eV": 0.09, "mean_phonon_energy_meV": 24, "huang_rhys_factor": null, "classical_barrier_to_nonradiative_capture_eV": 0.04, "emission_peak_if_radiative_eV": null, "emission_width_at_300_K_eV": null}}}}, "agreement": "This defect has no settled list of stable charges in HSE06 or DD-RSH-CAM, so the functionals aren't compared on those, or on whether it has donor or acceptor levels. Of the levels that can be compared, (0/−1) differs most: r²SCAN+rVV10, HSE06 and DD-RSH-CAM put it 77%, 70% and 83% of the way up their gaps, and differ by 13% of the gap. Levels that aren't settled in HSE06 and DD-RSH-CAM are left out of this comparison, and may differ more. These results aren't independent: the hybrids start from r²SCAN+rVV10's structures and spins, or from each other's, and try no other charge, and r²SCAN+rVV10 takes HSE06's band edges.", "formation_energy_from_the_elements_in_mid_gap": {"about": "The guest comes from its element at 0 K, and any atom that it replaces returns to its own, so no compound limits their chemical potentials. The Fermi level is in the middle of HSE06's gap, and each method has its own lowest charge there. The elements have r²SCAN's structures and magnetic orders in each method, but for weak moments and moves worth under 0.05 eV, and any change that r²SCAN found in a larger supercell is added in each. Unless it's noted otherwise, the r²SCAN and rev-vdW-DF2 values are VASP's, shifted by our DFT code's difference from it on single points in r²SCAN. The HSE06 value comes from the same code and supercells as its levels, with no dispersion forces. The rev-vdW-DF2 value comes from single points in VASP on r²SCAN's structures and spins, at each charge within 0.5 eV of the lowest in r²SCAN. HSE06's and rev-vdW-DF2's formation energies haven't been checked against measurements.", "r²SCAN+rVV10": {"program": "VASP, shifted towards our DFT code", "charge": 1, "energy_eV": 2.39}, "HSE06": {"no_value": "It isn't settled in this method."}, "rev-vdW-DF2": {"program": "VASP, shifted towards our DFT code", "charge": 1, "energy_eV": 2.29}, "agreement": {"on_the_sign": "they agree", "spread_eV": 0.1, "spread_as_percent_of_the_mean_size": 4}}, "explaining_quantities": {"about": "These are for the first supercell, and the charges that came out stable, except those whose energy is only an estimate. Each functional relaxes from the last one's structure, and stops once it's predicted to gain under 8 meV more (16 in r²SCAN, after its first step), so distances may be a few hundredths of an Å off its own minimum, or still the last one's. One k-point can split bonds that should be equal, by as much as 6% for a soft centre in a narrow gap, and so a splitting of that size doesn't show a real distortion. A guest's move off its site may be false too. Orbitals are Kohn–Sham ones at the supercell's one k-point, which misses the band edges, and count from that functional's own valence-band top with no correction for the cell's charge, so they aren't transition levels. The nearest atoms needn't all be bonded.", "host_band_edges_on_r²SCAN+rVV10's_structure_with_the_mean_potentials_aligned": {"r²SCAN+rVV10": {"valence_band_top_eV": 0.0, "conduction_band_bottom_eV": 0.29}, "HSE06": {"valence_band_top_eV": -0.22, "conduction_band_bottom_eV": 0.39}}, "host_static_permittivity_in_r²SCAN_principal_values": [36.9, 36.9, 52.2], "r²SCAN+rVV10": {"moments_and_shares": "within VASP's atomic spheres", "by_charge": {"+3": {"is_settled": false, "nearest_atoms_Å": {"Te": [2.21, 2.27, 2.28, 2.36]}, "largest_move_of_a_host_atom_Å": 0.84, "the_cell's_moment_μB": 0, "highest_filled_orbital": {"eV": -0.28, "percent_on_the_guest": 0}, "lowest_empty_orbital": {"eV": 0.28, "percent_on_the_guest": 4}}, "+1": {"nearest_atoms_Å": {"Te": [2.2, 2.25, 2.32, 2.38]}, "largest_move_of_a_host_atom_Å": 0.98, "the_cell's_moment_μB": 0, "highest_filled_orbital": {"eV": -0.19, "percent_on_the_guest": 2}, "lowest_empty_orbital": {"eV": 0.25, "percent_on_the_guest": 3}}, "0": {"nearest_atoms_Å": {"Te": [2.21, 2.25, 2.31, 2.33]}, "largest_move_of_a_host_atom_Å": 1.01, "the_cell's_moment_μB": 1, "moment_on_the_guest_μB": 0.01, "highest_filled_orbital": {"eV": 0.09, "percent_on_the_guest": 2}, "lowest_empty_orbital": {"eV": 0.26, "percent_on_the_guest": 2}}, "-1": {"nearest_atoms_Å": {"Te": [2.23, 2.26, 2.35, 2.36]}, "largest_move_of_a_host_atom_Å": 1.13, "the_cell's_moment_μB": 0, "highest_filled_orbital": {"eV": -0.12, "percent_on_the_guest": 2}, "lowest_empty_orbital": {"eV": 0.48, "percent_on_the_guest": 1}}}}, "HSE06": {"moments_and_shares": "Hirshfeld's and Voronoi's, in our DFT code", "by_charge": {"+3": {"is_settled": false, "nearest_atoms_Å": {"Te": [2.2, 2.26, 2.27, 2.34]}, "largest_move_of_a_host_atom_Å": 0.87, "the_cell's_moment_μB": 0, "highest_filled_orbital": {"eV": -0.29, "percent_on_the_guest": 0}, "lowest_empty_orbital": {"eV": 0.63, "percent_on_the_guest": 5}}, "+1": {"is_settled": false, "nearest_atoms_Å": {"Te": [2.18, 2.23, 2.3, 2.39]}, "largest_move_of_a_host_atom_Å": 0.97, "the_cell's_moment_μB": 0, "highest_filled_orbital": {"eV": -0.16, "percent_on_the_guest": 3}, "lowest_empty_orbital": {"eV": 0.56, "percent_on_the_guest": 5}}, "0": {"is_settled": false, "nearest_atoms_Å": {"Te": [2.2, 2.23, 2.3, 2.33]}, "largest_move_of_a_host_atom_Å": 0.99, "the_cell's_moment_μB": 1, "moment_on_the_guest_μB": 0.03, "highest_filled_orbital": {"eV": 0.15, "percent_on_the_guest": 3}, "lowest_empty_orbital": {"eV": 0.59, "percent_on_the_guest": 4}}, "-1": {"is_settled": false, "nearest_atoms_Å": {"Te": [2.21, 2.24, 2.32, 2.32]}, "largest_move_of_a_host_atom_Å": 1.21, "the_cell's_moment_μB": 0, "highest_filled_orbital": {"eV": -0.1, "percent_on_the_guest": 3}, "lowest_empty_orbital": {"eV": 0.96, "percent_on_the_guest": 2}}}}, "DD-RSH-CAM": {"moments_and_shares": "Hirshfeld's and Voronoi's, in our DFT code", "by_charge": {"+3": {"is_settled": false, "nearest_atoms_Å": {"Te": [2.21, 2.27, 2.28, 2.35]}, "largest_move_of_a_host_atom_Å": 0.85, "the_cell's_moment_μB": 0, "highest_filled_orbital": {"eV": -0.29, "percent_on_the_guest": 0}, "lowest_empty_orbital": {"eV": 0.43, "percent_on_the_guest": 4}}, "+1": {"is_settled": false, "nearest_atoms_Å": {"Te": [2.19, 2.24, 2.31, 2.38]}, "largest_move_of_a_host_atom_Å": 0.98, "the_cell's_moment_μB": 0, "highest_filled_orbital": {"eV": -0.19, "percent_on_the_guest": 3}, "lowest_empty_orbital": {"eV": 0.39, "percent_on_the_guest": 4}}, "0": {"is_settled": false, "nearest_atoms_Å": {"Te": [2.2, 2.25, 2.31, 2.34]}, "largest_move_of_a_host_atom_Å": 1.0, "the_cell's_moment_μB": 1, "moment_on_the_guest_μB": 0.03, "highest_filled_orbital": {"eV": 0.12, "percent_on_the_guest": 3}, "lowest_empty_orbital": {"eV": 0.39, "percent_on_the_guest": 3}}, "-1": {"is_settled": false, "nearest_atoms_Å": {"Te": [2.22, 2.25, 2.34, 2.35]}, "largest_move_of_a_host_atom_Å": 1.17, "the_cell's_moment_μB": 0, "highest_filled_orbital": {"eV": -0.12, "percent_on_the_guest": 2}, "lowest_empty_orbital": {"eV": 0.67, "percent_on_the_guest": 2}}}}}, "structure": {"host": {"relaxed_in": "r²SCAN+rVV10", "relaxed_by": "our DFT code", "cell": {"a": 4.472, "c": 5.946}, "sites": [["Te", "3a", 0.2642, 0, "1/3"]], "starting_structure": "a measured one from the Crystallography Open Database"}, "defect_in_r²SCAN+rVV10": {"supercell_vectors_Å": [[-13.417, 0.0, 0.0], [-6.708, -11.619, 0.0], [-6.708, 3.873, 11.891]], "the_16_nearest_atoms_from_the_guest_by_charge_Å": {"+3, not settled": [["Te", -0.08, -0.42, -2.17], ["Te", -1.92, 1.05, 0.63], ["Te", 0.02, -2.21, 0.55], ["Te", 2.1, 0.94, 0.53], ["Te", -0.31, 2.18, 2.75], ["Te", 1.96, -1.73, 2.61], ["Te", 2.15, 3.07, -1.47], ["Te", -0.48, 2.14, -3.45], ["Te", -2.27, 3.19, -1.43], ["Te", -2.79, -1.93, 2.52], ["Te", -0.01, -0.8, 4.48], ["Te", 4.42, -0.87, -1.44], ["Te", 2.13, -2.0, -3.81], ["Te", -4.56, -0.84, -1.42], ["Te", -2.89, -1.89, -3.43], ["Te", 0.0, 4.85, 0.57]], "+1": [["Te", -0.27, -0.28, -2.16], ["Te", 0.11, -2.11, 0.76], ["Te", -1.87, 1.2, 0.67], ["Te", 2.03, 1.03, 0.67], ["Te", -0.28, 2.4, 2.8], ["Te", 1.86, -1.4, 2.87], ["Te", -2.63, -1.61, 2.71], ["Te", 2.18, 3.24, -1.28], ["Te", 2.01, -1.61, -3.35], ["Te", -2.12, 3.52, -1.39], ["Te", -0.37, 2.7, -3.41], ["Te", -4.44, -0.6, -1.27], ["Te", -0.11, -0.43, 4.65], ["Te", 4.51, -0.55, -1.24], ["Te", -2.9, -1.73, -3.33], ["Te", 2.28, -4.36, -1.26]], "0": [["Te", -0.29, -0.33, -2.17], ["Te", 0.05, -2.11, 0.8], ["Te", 1.96, 1.03, 0.67], ["Te", -1.89, 1.2, 0.66], ["Te", 1.81, -1.41, 2.92], ["Te", -0.29, 2.42, 2.85], ["Te", 2.17, 3.26, -1.22], ["Te", -2.64, -1.56, 2.74], ["Te", 2.07, -1.61, -3.28], ["Te", -2.14, 3.51, -1.35], ["Te", -0.41, 2.71, -3.37], ["Te", 4.51, -0.49, -1.19], ["Te", -4.49, -0.57, -1.25], ["Te", -0.16, -0.42, 4.69], ["Te", -2.93, -1.7, -3.3], ["Te", 2.26, -4.3, -1.22]], "-1": [["Te", -0.11, 1.99, 0.98], ["Te", -1.82, -0.43, -1.26], ["Te", 2.04, -0.05, -1.17], ["Te", 0.18, -1.44, 1.86], ["Te", 1.96, -3.1, 0.47], ["Te", 0.14, -1.94, -3.45], ["Te", -2.52, -3.02, 0.56], ["Te", -1.93, 1.8, -3.22], ["Te", 0.11, 3.93, -1.41], ["Te", -2.38, 2.27, 2.66], ["Te", 4.18, 0.97, 0.75], ["Te", 0.12, -4.13, -1.48], ["Te", 2.73, 2.08, 2.78], ["Te", 2.3, 2.15, -3.41], ["Te", -4.76, 0.96, 0.58], ["Te", -2.03, 0.05, 4.49]]}}}, "notes": {"on all the methods": ["Charges from +3 to −3 were calculated, in a supercell of 54 atoms whose images lie 13.4 Å apart. There, at one mean-value k-point, away from Γ, VASP relaxed 136 defect structures with PBEsol, and then, with r²SCAN+rVV10, the best at each charge that the defect held. A relaxation stops, often at its first step in the second functional, once it is predicted to gain under 4 meV more in the first or 8 meV in the second (16 after its first step), and that gain is counted. One that runs out of steps may have up to 50 meV left. The size correction (after Kumagai and Oba) uses a static permittivity of 37 to 52 by axis. Across a direct gap of only 0.37 eV that permittivity may be too large, and so the correction too small. It may also be unconverged. Of the structures in PBEsol, 84 began from random places, at charges of +3, +2, +1, 0, −1, −2 and −3, and ten of these came to no usable end. Where PBEsol left other forms near the best there, the lowest few were relaxed in r²SCAN+rVV10 too. Last, one in PBEsol began from the best structure of a nearby charge. That stage, with its finds carried to nearby charges, lowered the first supercell's own state by 0.23 eV at +3, 0.09 eV at +2, 0.26 eV at +1 and 0.24 eV at 0. Since the first supercell's size can decide between close structures, three more of them, at charges of +1 and −1, were relaxed in r²SCAN+rVV10 in a larger one too. So was one that came of relaxing a winner's structure at a nearby charge in the first supercell, at a charge of +2. For the charge +2 such a structure lies 0.35 eV (58% of HSE06's gap) below the earlier choice there, and 0.20 eV below it in the first supercell. It began from a structure that had won at +1, and takes the earlier one's place in both cells. For the charge +1 such a structure lies 0.16 eV (27% of HSE06's gap) below the earlier choice there, and 0.08 eV above it in the first supercell. It takes that one's place in both cells. A structure that was replaced didn't go on to the hybrids, in which it could be the lower.", "Only its likeliest places and some random ones were calculated, so a lower one may have been missed.", "A guest that takes a host atom's site, and leaves that atom between the others, can count as this defect too, but the search often misses such forms. The values aren't compared with those of the two as separate defects, which may cost less.", "Only the nearest neighbours are listed, so longer bonds may be left out.", "Every value leaves out spin–orbit coupling, which in r²SCAN+rVV10 narrows the host's gap by 0.18 eV (56%).", "The host was relaxed with its symmetry kept. On a coarser k-mesh that both codes took, VASP's gap with the supercell's PAW files differs from our DFT code's in HSE06 by −0.056 eV (−9.1%), and in DD-RSH-CAM by −0.037 eV (−9.0%). The conduction-band bottom is set by our DFT code's gap, so depths below it from VASP's cells would change by as much against VASP's own.", "DD-RSH-CAM's share of exact exchange comes from the electronic permittivity in r²SCAN, and wasn't made self-consistent. Fitted to the screening in the random-phase approximation on r²SCAN's bands, its inverse range is 1.17 Å⁻¹.", "Spin–orbit coupling closes the host's gap in r²SCAN, or nearly does, and may invert its bands, so that gap's change may understate how far the edges move.", "The search can still miss a lower structure. In 91 settled defects of a random sample, twelve further random starting structures at each charge that they held lowered the least energy at some Fermi level by over 0.1 eV in 11, in r²SCAN's first supercell. The median of those falls was 0.4 eV (17% of the gap), and the largest 1.9 eV. Counting unstable charges too, 27 of 424 states fell by over 0.1 eV. This record's values include no such further random structures.", "At a charge of +3, +2, +1 and 0, the stage with random starts replaced the search's earlier state, for a gain of under 0.5 eV. That earlier state may not have gone on to any larger supercell or hybrid, where it could be the lower. ", "To scale any error here, 0.1 eV is 16% of this crystal's gap in HSE06. The tests and other runs of ours that the methods' notes cite mostly used earlier builds of the programs."], "on r²SCAN+rVV10": ["Aligned by the mean electrostatic potential, HSE06's valence-band top lies 0.22 eV below r²SCAN+rVV10's, and its conduction-band bottom 0.10 eV above r²SCAN+rVV10's, whose gap is 0.29 eV with the supercell's settings. Unless it is said below, a deep level stays put while those edges move, so its depth changes by that edge's shift.", "With r²SCAN+rVV10, VASP also relaxed the states that are stable or nearly so in a larger supercell, of 117 atoms whose images lie 17.2 Å apart, and corrected them likewise. That changed their energies by −0.04 eV at +3, −0.06 eV at +2, +0.04 eV at +1, +0.02 eV at 0, +0.23 eV at −1, +0.41 eV at −2 and +0.32 eV at −3. In that cell they and the perfect crystal were last relaxed with four k-points in place of one, which by itself changed their energies by up to 0.04 eV, except that a state with a trapped or a widely spread carrier kept one, and takes that change from a state without it. The results include those changes, while the structures and the relaxation that follows a capture are the first cell's. Any other charge takes the change of the nearest one that was repeated, or of that one's earlier structure where the larger cell chose another. Counting from the valence-band top, and with the structures that the larger cell chose, the first cell alone gave (+3/+1) at 0.15 eV; (+1/−1) at 0.31 eV. Not all of that is settled. A still larger cell might move (0/−1) by up to as much again, either way.", "At a charge of +3, it has 4 Te at 2.21 to 2.36 Å, and 2 Te atoms have moved 0.7 to 0.8 Å off their sites. At a charge of +1, it has 4 Te at 2.20 to 2.38 Å, and one Te atom has moved 1.0 Å away from it. At a charge of 0, with one unpaired electron and 41% of the atoms' spin on three Te, it has 4 Te at 2.21 to 2.33 Å, and one Te atom has moved 1.0 Å away from it. At a charge of −1, it has 4 Te at 2.23 to 2.36 Å, and one Te atom has moved 1.1 Å away from it.", "At a charge of −3 it or the atoms near it can rearrange, but the best such structure that was found misses being stable by 0.23 eV where it comes nearest: it has 4 Te at 2.21 to 2.36 Å, and one Te atom has moved 1.4 Å away from it.", "At a charge of 0 the defect can capture a hole from the valence-band top, which frees 0.34 eV. The atoms then move, by 3.9 amu^½ Å in mass-weighted distance, and give 0.09 eV to phonons, so the emission peaks at 0.25 eV. They relax too little within the cell for the phonons' energy to be told from noise, but by a classical estimate the band is 0.16 eV wide at half its height at 300 K. As it came, that energy is 18 meV, for a Huang–Rhys factor of 4.8, which is only for information. The two states' parabolas cross 0.18 eV up, which is the classical barrier to capture without light. Any error in HSE06's gap passes into these energies. With so little relaxation the barrier can't be told from noise either. In our tests of an earlier version of this method in GaN, emission peaks were 0.15 to 0.9 eV too low, or 4 to 26% of its gap.", "At a charge of +3, but for the move of the valence-band top to HSE06's, holes are bound hardly more deeply than in the perfect crystal, if at all, and may lie on the host. So that charge isn't counted. The charge +2 misses being stable by 0.23 eV. But its hole is taken to move with the valence-band top from r²SCAN to HSE06, which adds 0.22 eV, while those at +3 aren't, in much the same structure. So it may be stable, and its energy and levels aren't settled. Whether a charge more positive than +1 is stable isn't known, since that turns on an energy that this method can't give.", "These numbers aren't settled, and are only for information. With the Fermi level at the valence-band top, the formation energy came out at 1.71 eV at a charge of +3 and 2.12 eV at +2. Counted from the valence-band top, the runs put the level (+3/+1) at 0.19 eV.", "At a charge of −2, where it isn't stable, the last carriers may be the band's own, which only so small a cell holds near the defect. The charge 0 is stable by only 0.07 eV, which is within this method's error, so it may not be stable at all.", "The chemical potentials rest on energies at 0 K in r²SCAN+rVV10, by our DFT code, of the elements, the host and any competing phases, each relaxed within its symmetry and searched for lower magnetic states in small cells. Those phases were picked from lists of known and predicted crystals by earlier calculations and learned potentials' estimates, so one may have been missed. Unmeasured cells that seem to be only the host with a little of the guest weren't counted."], "on HSE06": ["Our DFT code then relaxed the perfect cell and eight of the defect's structures in HSE06, on the same lattice but without dispersion forces. The perfect cell's atoms moved by up to 0.03 Å, which gained 0.23 eV, and the defect's structures were given the same moves beforehand. The valence-band top and the gap of 0.61 eV are HSE06's by our DFT code for the crystal's own cell, whose atoms were relaxed likewise, but on a k-mesh and with its symmetry kept. That hardly changed the gap.", "The study in r²SCAN has these doubts. At a charge of +3, but for the move of the valence-band top to HSE06's, holes are bound hardly more deeply than in the perfect crystal, if at all, and may lie on the host. So that charge isn't counted. The charge +2 misses being stable by 0.23 eV. But its hole is taken to move with the valence-band top from r²SCAN to HSE06, which adds 0.22 eV, while those at +3 aren't, in much the same structure. So it may be stable, and its energy and levels aren't settled. Whether a charge more positive than +1 is stable isn't known, since that turns on an energy that this method can't give. The hybrid started only from its structures, so a level beside a charge of +3 isn't settled here either.", "At each structure's end our DFT code searched for a lower electronic state, with the net spin free. The atoms were held in that search, so it can miss a state that is lower only once they have moved. For the states that count it found none more than 0.03 eV lower.", "With r²SCAN+rVV10, VASP also relaxed the states that are stable or nearly so in a larger supercell, of 117 atoms whose images lie 17.2 Å apart, and corrected them likewise. That changed their energies by −0.04 eV at +3, −0.06 eV at +2, +0.04 eV at +1, +0.02 eV at 0, +0.23 eV at −1, +0.41 eV at −2 and +0.32 eV at −3. In that cell they and the perfect crystal were last relaxed with four k-points in place of one, which by itself changed their energies by up to 0.04 eV, except that a state with a trapped or a widely spread carrier kept one, and takes that change from a state without it. HSE06 wasn't run in that cell, and its energies at those charges are given the same changes. A still larger cell might move a level by up to as much again, either way. Any other charge takes the change of the nearest one that was repeated, or of that one's earlier structure where the larger cell chose another.", "As the Fermi level rises through the gap, the defect's charge seems to go from +3 to +1, then 0, then −1. (+3/+1) isn't settled, and came out 0.15 eV above the valence-band top and 0.46 eV below the conduction-band bottom. It takes more than one electron at once, but there the charge +2 lies 0.04 eV higher, so near that a negative U isn't shown. (+1/0) lies 0.28 eV above the valence-band top and 0.33 eV below the conduction-band bottom. (0/−1) lies 0.43 eV above the valence-band top and 0.18 eV below the conduction-band bottom.", "Counting from the valence-band top, the study from r²SCAN+rVV10's energies, in the same gap, has (+3/+1) at 0.19 eV; (+1/0) at 0.34 eV; (0/−1) at 0.47 eV. Not all of that study's levels are settled.", "At a charge of +3, it has 4 Te at 2.20 to 2.34 Å, and 3 Te atoms have moved 0.6 to 0.9 Å off their sites. At a charge of +1, it has 4 Te at 2.18 to 2.39 Å, and one Te atom has moved 1.0 Å away from it. At a charge of 0, with one unpaired electron, it has 4 Te at 2.20 to 2.33 Å, and one Te atom has moved 1.0 Å away from it. At a charge of −1, it has 4 Te at 2.21 to 2.32 Å, and 2 Te atoms have moved 0.9 to 1.2 Å off their sites.", "At a charge of −3 it can rearrange, but the best such structure that was found misses being stable by 0.50 eV where it comes nearest: it has 4 Te at 2.21 to 2.32 Å, and one Te atom has moved 1.4 Å away from it.", "The defect's own relaxation in HSE06 gained 0.07 eV at +3, 0.04 eV at +2, 0.04 eV at +1, 0.05 eV at 0, 0.12 eV at −1, 0.17 eV at −2 and 0.14 eV at −3.", "At a charge of +1 the defect can capture an electron from the conduction-band bottom, which frees 0.33 eV. The atoms then move, by 4.1 amu^½ Å in mass-weighted distance, and give 0.13 eV to phonons, so the emission peaks at 0.20 eV. By the forces that set off that motion, the phonons' mean energy is 25 meV. That makes the band 0.13 eV wide at half its height in the cold, and 0.20 eV at 300 K. The two states' parabolas cross 0.08 eV up, which is the classical barrier to capture without light. Any error in HSE06's gap passes into these energies. Stiff modes rule the phonons' mean energy, and far softer ones the atoms' motion, so that Huang–Rhys factor can't be trusted. This hybrid's light, as it's calculated here, wasn't checked against measurement.", "That near the valence-band top, and at so high a charge, (+3/+1) may not lie in the gap at all, given the error of the correction for the cell's size.", "The charge 0 is stable by only 0.07 eV, which is within this method's error, so it may not be stable at all."], "on DD-RSH-CAM": ["Our DFT code then relaxed the perfect cell and eight of the defect's structures in DD-RSH-CAM, on the same lattice but without dispersion forces. The perfect cell's atoms moved by up to 0.01 Å, which gained 0.02 eV, and the defect's structures were given the same moves beforehand. The valence-band top and the gap of 0.41 eV are DD-RSH-CAM's by our DFT code for the crystal's own cell, whose atoms were relaxed likewise, but on a k-mesh and with its symmetry kept. That hardly changed the gap. DD-RSH-CAM's share of exact exchange falls from 100% at short range to 3% at long range, which is the inverse of the crystal's electronic permittivity, and is half way between at 0.4 Å.", "The study in r²SCAN has these doubts. At a charge of +3, but for the move of the valence-band top to HSE06's, holes are bound hardly more deeply than in the perfect crystal, if at all, and may lie on the host. So that charge isn't counted. The charge +2 misses being stable by 0.23 eV. But its hole is taken to move with the valence-band top from r²SCAN to HSE06, which adds 0.22 eV, while those at +3 aren't, in much the same structure. So it may be stable, and its energy and levels aren't settled. Whether a charge more positive than +1 is stable isn't known, since that turns on an energy that this method can't give. The hybrid started only from its structures, so a level beside a charge of +3 isn't settled here either.", "At each structure's end our DFT code searched for a lower electronic state, with the net spin free. The atoms were held in that search, so it can miss a state that is lower only once they have moved. For the states that count it found none more than 0.03 eV lower.", "With r²SCAN+rVV10, VASP also relaxed the states that are stable or nearly so in a larger supercell, of 117 atoms whose images lie 17.2 Å apart, and corrected them likewise. That changed their energies by −0.04 eV at +3, −0.06 eV at +2, +0.04 eV at +1, +0.02 eV at 0, +0.23 eV at −1, +0.41 eV at −2 and +0.32 eV at −3. In that cell they and the perfect crystal were last relaxed with four k-points in place of one, which by itself changed their energies by up to 0.04 eV, except that a state with a trapped or a widely spread carrier kept one, and takes that change from a state without it. DD-RSH-CAM wasn't run in that cell, and its energies at those charges are given the same changes. A still larger cell might move a level by up to as much again, either way. Any other charge takes the change of the nearest one that was repeated, or of that one's earlier structure where the larger cell chose another.", "As the Fermi level rises through the gap, the defect's charge seems to go from +3 to +1, then 0, then −1. (+3/+1) isn't settled, and came out 0.05 eV above the valence-band top and 0.36 eV below the conduction-band bottom. It takes more than one electron at once, but there the charge +2 lies 0.03 eV higher, so near that a negative U isn't shown. (+1/0) lies 0.20 eV above the valence-band top and 0.22 eV below the conduction-band bottom. (0/−1) lies 0.34 eV above the valence-band top and 0.07 eV below the conduction-band bottom.", "Counting from the valence-band top, the study from r²SCAN+rVV10's energies, in HSE06's gap of 0.6 eV, has (+3/+1) at 0.19 eV; (+1/0) at 0.34 eV; (0/−1) at 0.47 eV. That puts (+3/+1) 0.43 eV, (+1/0) 0.27 eV and (0/−1) 0.14 eV below HSE06's conduction-band bottom. Not all of that study's levels are settled.", "At a charge of +3, it has 4 Te at 2.21 to 2.35 Å, and 2 Te atoms have moved 0.7 to 0.8 Å off their sites. At a charge of +1, it has 4 Te at 2.19 to 2.38 Å, and one Te atom has moved 1.0 Å away from it. At a charge of 0, with one unpaired electron and 32% of the atoms' spin on two Te, it has 4 Te at 2.20 to 2.34 Å, and one Te atom has moved 1.0 Å away from it. At a charge of −1, it has 4 Te at 2.22 to 2.35 Å, and one Te atom has moved 1.2 Å away from it.", "At a charge of −3 it can rearrange, but the best such structure that was found misses being stable by 0.45 eV where it comes nearest: it has 4 Te at 2.21 to 2.35 Å, and one Te atom has moved 1.4 Å away from it.", "The defect's own relaxation in DD-RSH-CAM gained 0.03 eV at +3, 0.02 eV at +2, 0.02 eV at +1, 0.02 eV at 0, 0.04 eV at −1, 0.06 eV at −2 and 0.04 eV at −3.", "At a charge of +1 the defect can capture an electron from the conduction-band bottom, which frees 0.22 eV. The atoms then move, by 3.9 amu^½ Å in mass-weighted distance, and give 0.09 eV to phonons, so the emission peaks at 0.12 eV. By the forces that set off that motion, the phonons' mean energy is 24 meV. That makes the band 0.11 eV wide at half its height in the cold, and 0.17 eV at 300 K. The two states' parabolas cross 0.04 eV up, which is the classical barrier to capture without light. Any error in DD-RSH-CAM's gap passes into these energies. Stiff modes rule the phonons' mean energy, and far softer ones the atoms' motion, so that Huang–Rhys factor can't be trusted. By these energies so much of what the capture frees goes to phonons that it would hardly give light, so its peak and width are only for information. This hybrid's light, as it's calculated here, wasn't checked against measurement.", "That near the valence-band top, and at so high a charge, (+3/+1) may not lie in the gap at all, given the error of the correction for the cell's size.", "The charge 0 is stable by only 0.07 eV, which is within this method's error, so it may not be stable at all. The level (0/−1) lies so near the conduction-band bottom that the charge −1 may not be stable."]}, "run_times": ["HSE06 single point, with a search for lower states, in our DFT code, 2 runs (54 to 55 atoms): 311 to 532 s each on 8 vCPUs (AMD EPYC).", "HSE06 relaxation, with a search for lower states, in our DFT code, 10 runs (54 to 55 atoms): 326 to 2,712 s each on 8 vCPUs (AMD EPYC, Intel Xeon).", "HSE06 band edges of the host in our DFT code (3 atoms): 9 s on 16 vCPUs (AMD EPYC).", "HSE06 relaxation of the host's own cell in our DFT code (3 atoms): 12 s on 8 vCPUs (AMD EPYC).", "HSE06 band edges of the host in our DFT code (3 atoms): 63 s on 8 vCPUs (Intel Xeon).", "DD-RSH-CAM single point, with a search for lower states, in our DFT code, 2 runs (54 to 55 atoms): 309 to 372 s each on 8 vCPUs (AMD EPYC).", "DD-RSH-CAM relaxation, with a search for lower states, in our DFT code, 10 runs (54 to 55 atoms): 249 to 3,784 s each on 8 vCPUs (AMD EPYC, Intel Xeon).", "DD-RSH-CAM band edges of the host in our DFT code (3 atoms): 8 s on 16 vCPUs (AMD EPYC).", "DD-RSH-CAM relaxation of the host's own cell in our DFT code (3 atoms): 31 s on 8 vCPUs (Intel Xeon).", "DD-RSH-CAM band edges of the host in our DFT code (3 atoms): 37 s on 8 vCPUs (AMD EPYC).", "HSE06 single point of a reference in our DFT code (12 atoms): 18 s on 8 vCPUs (AMD EPYC).", "r²SCAN+rVV10 single point, with a search for lower states, in our DFT code, 5 runs (54 to 55 atoms): 50 to 152 s each on 8 vCPUs (AMD EPYC, Intel Xeon).", "r²SCAN+rVV10 single point of a reference in our DFT code (12 atoms): 5 s on 8 vCPUs (Intel Xeon)."]}